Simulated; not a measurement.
{"formula": "BaTaF7", "space_group": "P2_1/m", "property": "band gap", "method": {"name": "HSE06, without phonons or spin–orbit coupling, but for the values that name the coupling", "program": "dft", "known_error": "We have no test on such crystals, and in our tests on other compounds of early transition metals HSE06 was usually wider than the measured gap, mostly an edge of absorption, by 0.4 to 1.0 eV."}, "notes": ["HSE06's band edges were sought on its k-mesh, at points where the ground state's bands lie at or near their edges, and where its own levels pointed to a narrower gap. So a place that symmetry doesn't fix is usually taken from those bands, and is only rough.", "The change that spin–orbit coupling makes to the gap is from HSE06 made self-consistent with it.", "Coordinates of k are in the reciprocal axes of the conventional cell."], "caution": "The crystal's structure or ground state is in some doubt; see the notes after the results.", "values": {"band_gap_eV": 7.96, "gap_type": "indirect", "valence_top_at": "Γ", "conduction_bottom_at": "zone-boundary point k = (0, 0, 0.5)", "least_direct_gap_eV": 8.04, "least_direct_gap_at": "near k = (0.04, 0.04, −0.35)", "band_gap_with_spin_orbit_eV": 7.94, "least_direct_gap_with_spin_orbit_eV": 8.01}, "structure": {"cell": {"a": 4.991, "b": 7.509, "c": 7.006, "beta": 94.13}, "sites": [["Ba", "2e", 0.0342, 0.25, 0.3112], ["Ta", "2e", 0.4571, 0.25, 0.7823], ["F", "2e", 0.1585, 0.25, 0.9423], ["F", "2e", 0.5811, 0.25, 0.5185], ["F", "2e", 0.6251, 0.25, 0.0443], ["F", "4f", 0.1986, 0.0798, 0.6463], ["F", "4f", 0.332, 0.5363, 0.2107]], "relaxed_in": "r²SCAN", "starting_structure": "a guess, made by putting other elements into another crystal's structure, and relaxing or resizing it with learned potentials"}, "ground_state": {"method": "r²SCAN", "program": "dft", "energy_above_hull_meV_per_atom": 7, "band_gap_eV": 6.38, "band_gap_with_spin_orbit_eV": 6.35, "magnetic_order": "none"}, "notes_on_the_results": {"notes": ["The remaining notes are on the crystal's structure and ground state.", "The crystal lies 7 meV per atom above another structure of this formula, one from the Materials Project in space group Pa-3."]}, "run_times": {"this_property": ["HSE06 single point with band energies, 2 runs (18 atoms): 21 s (16 k-points, bands at 2 k-points) and 25 s (24 k-points, bands at 6 k-points) on 16 vCPUs (AMD EPYC).", "HSE06+SOC single point with band energies (18 atoms, 16 k-points, bands at 2 k-points): 1.9 min on 16 vCPUs (AMD EPYC).", "Together these used 43 vCPU-minutes."]}}